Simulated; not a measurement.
{"formula": "KCa12Si4O18(SO4)2F", "space_group": "R-3m", "property": "effective masses", "method": {"name": "r²SCAN without spin–orbit coupling or phonons, as the bare bands' conductivity masses, averaged over each edge's carriers at 300 K", "program": "The DFT code and BoltzTraP2 26.3.1", "known_error": "We have no test on bands as narrow as its holes', whose masses depend strongly on the functional, and whose real carriers often hop as small polarons, while in our tests the electrons' masses of 12 semiconductors were 8% off HSE06's."}, "notes": ["A carrier's mass is the harmonic mean over directions.", "The distance to the next band is the least at one k-point, among the states within 0.1 eV of the edge.", "Values are capped at 50 mₑ. A heavier mass is only rough, and the interpolation's noise can make it far too light.", "Coordinates of k are in the reciprocal axes of the conventional cell.", "The remaining notes are on the crystal's structure and ground state.", "The gap in r²SCAN is typically 20 to 30% too narrow, by our tests."], "values": {"electron_mass_mₑ": 0.56, "electron_density_of_states_mass_mₑ": 0.55, "effective_density_of_conduction_states_at_300_K_per_cm3": 1e+19, "conduction_bottom_at": "Γ", "distance_to_the_next_conduction_band_eV": 0.61, "hole_mass_mₑ": 12, "hole_masses_by_direction_mₑ": {"in the ab plane": 7.8, "along c": "over 50"}, "hole_density_of_states_mass_mₑ": 16, "effective_density_of_valence_states_at_300_K_per_cm3": 1.6e+21, "valence_top_at": "zone-boundary point k = (0.5, 0, 0.5)", "distance_to_the_next_valence_band_eV": 0.0}, "structure": {"cell": {"a": 7.178, "c": 40.998}, "sites": [["K", "3a", 0, 0, 0], ["Ca", "18h", 0.1544, 0.8456, 0.5337], ["Ca", "18h", 0.1575, 0.8425, 0.3982], ["Si", "6c", 0, 0, 0.0828], ["Si", "6c", 0, 0, 0.2041], ["S", "6c", 0, 0, 0.3233], ["O", "6c", 0, 0, 0.1232], ["O", "6c", 0, 0, 0.2446], ["O", "6c", 0, 0, 0.3597], ["O", "6c", 0, 0, 0.4318], ["O", "18h", 0.1119, 0.8881, 0.6891], ["O", "18h", 0.1256, 0.8744, 0.1921], ["O", "18h", 0.1263, 0.8737, 0.0727], ["F", "3b", 0, 0, 0.5]], "relaxed_in": "r²SCAN", "starting_structure": "a measured one from the Crystallography Open Database"}, "ground_state": {"method": "r²SCAN", "program": "dft", "energy_above_hull_meV_per_atom": 0, "magnetic_order": "none"}, "notes_on_the_results": {"notes": ["Holes, whose edge lies at the zone-boundary point k = (0.5, 0, 0.5): 7.79 mₑ in the ab plane and 1600 along c, with a harmonic mean of 11.7. Their density-of-states mass, with all bands and valleys, is 15.9 mₑ. At the edge's own wavevector, the next band lies 0.13 eV lower. Among the states within 0.1 eV of the edge, that vertical distance falls to zero."]}, "run_times": {"this_property": ["r²SCAN single point with band energies, 5 runs (46 atoms, 25 k-points): from 11 s (bands at 14 k-points) to 2.6 min (bands at 320 k-points) on 16 vCPUs (AMD EPYC), summing to 6.3 min.", "BoltzTraP2, band interpolation and Boltzmann transport (46 atoms, 9 bands, 186 irreducible k-points): 3 s on 4 vCPUs (AMD EPYC).", "Together these used 1.7 vCPU-hours."]}}